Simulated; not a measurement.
{"formula": "Pb2Al2Si2O9", "space_group": "Pbcn", "property": "orbital make-up of the electronic states", "method": {"name": "r²SCAN, with Löwdin's projections of the states", "program": "our DFT code", "known_error": "In our tests on 61 crystals, our DFT code and VASP agreed within 0.05 eV on a centre and 1 point on a share nine times in ten, but another choice of orbitals often changes a share by 10 to 60% of itself, and typically moves a centre by 0.1 eV, or by 0.3 for an early metal's d and 0.7 for a metal's p."}, "notes": ["Our DFT code projects the states on free atoms' orbitals, made orthogonal by Löwdin's method, and our own script averages over energy, so counts and shares are approximate.", "A shell's centre is the mean energy of the middle 80% of its filled states, over all its element's atoms, and its marks are the means around their 10% and 90% points. Its count includes its share of the bonds, so a formally empty shell has one too.", "What a shell has below the lowest energy that is counted, as in the 2s bands of N, O and F, is left out, so its count can be short.", "Energies are from the valence-band top, and states are counted down to −12 eV, or −17 for Pb 6s. A shell may have gaps between its marks, so its centre is a mean and needn't be a level. Weight in a distant band can pull a mark far out, and the centre too.", "The shares of the highest filled and the lowest empty state are means over any states that are degenerate with them. Those within 0.3 eV can differ, since a flatter band nearby can outweigh that state.", "The rest of the states lies in shells that aren't named, such as most elements' outer s, or in no orbital, as between the atoms.", "These states are calculated without spin–orbit coupling, which would split Pb 6p.", "The remaining notes are on the crystal's structure and ground state.", "The gap in r²SCAN is typically 20 to 30% too narrow, by our tests.", "With spin–orbit coupling a gap in r²SCAN is usually too narrow, so it needn't be nearer the real one than the gap without."], "caution": "The crystal's structure or ground state is in some doubt; see the notes after the results.", "structure": {"cell": {"a": 6.918, "b": 10.707, "c": 9.751}, "sites": [["Pb", "8d", 0.0536, 0.3043, 0.0491], ["Al", "4a", 0, 0, 0], ["Al", "4c", 0, 0.8537, 0.25], ["Si", "8d", 0.2168, 0.4116, 0.7484], ["O", "4c", 0, 0.5235, 0.25], ["O", "8d", 0.1088, 0.1415, 0.5772], ["O", "8d", 0.152, 0.007, 0.8365], ["O", "8d", 0.1846, 0.2736, 0.8161], ["O", "8d", 0.192, 0.1058, 0.096]], "relaxed_in": "r²SCAN", "starting_structure": "a measured one from the Crystallography Open Database"}, "values": {"filled_shells": {"Pb 6s": {"electrons_per_atom": 1.8, "centre_eV": -5.3, "lower_mark_eV": -7.4, "upper_mark_eV": -0.4}, "Pb 6p": {"electrons_per_atom": 0.9, "centre_eV": -2.94, "lower_mark_eV": -5.4, "upper_mark_eV": -0.7}, "Al 3p": {"electrons_per_atom": 0.7, "centre_eV": -4.42, "lower_mark_eV": -6.7, "upper_mark_eV": -2.1}, "Si 3p": {"electrons_per_atom": 0.9, "centre_eV": -5.2, "lower_mark_eV": -7.2, "upper_mark_eV": -2.7}, "O 2p": {"electrons_per_atom": 5.1, "centre_eV": -3.17, "lower_mark_eV": -6.4, "upper_mark_eV": -1.1}}, "shares_within_0.3_eV_of_the_valence_band_top_percent": {"O 2p": 73, "Pb 6s": 18, "Pb 6p": 6, "the rest": 3}, "shares_within_0.3_eV_of_the_conduction_band_bottom_percent": {"Pb 6p": 75, "O 2p": 13, "Al 3p": 2, "Pb 6s": 1, "the rest": 10}, "shares_of_the_highest_filled_state_percent": {"O 2p": 70, "Pb 6s": 20, "Pb 6p": 7, "the rest": 2}, "shares_of_the_lowest_empty_state_percent": {"Pb 6p": 76, "O 2p": 12, "Al 3p": 2, "the rest": 11}}, "ground_state": {"method": "r²SCAN", "program": "our DFT code", "energy_above_hull_meV_per_atom": 0, "magnetic_order": "none"}, "notes_on_the_results": {"notes": ["The remaining notes are on the crystal's structure and ground state.", "The ground state's band edges weren't searched for again with spin–orbit coupling, so its gap with that may be too wide."]}, "run_times": {"this_property": ["Our DFT code, r²SCAN single point with density of states (60 atoms, 36 k-points, 288-point k-mesh for the density of states): 2.2 min on 16 vCPUs (AMD EPYC)."]}}